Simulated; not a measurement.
{"formula": "K2HgSnI6", "space_group": "R3", "property": "electric field gradients and quadrupole couplings", "method": {"name": "r²SCAN+rVV10", "program": "dft", "known_error": "These runs use's own PAW data, which differ from the ground state's."}, "notes": ["The gradients are for atoms at rest. Vzz is the tensor's principal value of largest size. A coupling is the size of eQVzz/h, for the isotope's tabulated quadrupole moment Q (Stone, IAEA, INDC(NDS)-0833, 2021). A site's number counts its element's sites in the structure's order.", "Spin–orbit coupling is left out, which can move the gradients at and beside Hg, Sn and I. In our tests it moved some heavy elements' by next to nothing, and Bi's in Bi₂Se₃ by over half.", "We haven't compared a gradient at Hg with measurement, so the known error doesn't cover it.", "The remaining notes are on the crystal's structure and ground state.", "The gap of a halide in r²SCAN+rVV10 is typically 25 to 35% too narrow, by our tests."], "caution": "The crystal's structure or ground state is in some doubt; see the notes after the results.", "structure": {"cell": {"a": 8.357, "c": 22.091}, "sites": [["K", "3a", 0, 0, 0], ["K", "3a", 0, 0, 0.4794], ["Hg", "3a", 0, 0, 0.231], ["Sn", "3a", 0, 0, 0.7712], ["I", "9b", 0.016, 0.3864, 0.5494], ["I", "9b", 0.0654, 0.7328, 0.3711]], "relaxed_in": "r²SCAN+rVV10", "starting_structure": "a calculated one from the Alexandria database"}, "values": {"sites": {"K1": {"Vzz_1e21_V_per_m2": 1.09, "asymmetry": 0.0, "isotope": "39K", "quadrupole_coupling_size_MHz": 1.58, "highest_NQR_line_MHz": 0.792}, "K2": {"Vzz_1e21_V_per_m2": -0.032, "asymmetry": 0.0, "isotope": "39K", "quadrupole_coupling_size_MHz": 0.047, "highest_NQR_line_MHz": 0.024}, "Hg": {"Vzz_1e21_V_per_m2": 47.7, "asymmetry": 0.0, "Vzz_axis": "along c", "isotope": "201Hg", "quadrupole_coupling_size_MHz": 446, "highest_NQR_line_MHz": 223}, "Sn": {"Vzz_1e21_V_per_m2": -2.91, "asymmetry": 0.0}, "I1": {"Vzz_1e21_V_per_m2": 54.9, "asymmetry": 0.05, "isotope": "127I", "quadrupole_coupling_size_MHz": 914, "highest_NQR_line_MHz": 274}, "I2": {"Vzz_1e21_V_per_m2": 33.9, "asymmetry": 0.08, "isotope": "127I", "quadrupole_coupling_size_MHz": 565, "highest_NQR_line_MHz": 169}}}, "ground_state": {"method": "r²SCAN+rVV10", "program": "dft", "energy_above_hull_meV_per_atom": 53, "magnetic_order": "none"}, "notes_on_the_results": {"notes": ["The remaining notes are on the crystal's structure and ground state.", "The crystal's relaxation moved far from the starting structure."]}, "run_times": {"this_property": ["r²SCAN+rVV10 single point with electric field gradients (10 atoms, 98 k-points): 60 s on 4 vCPUs (Intel Xeon)."]}}